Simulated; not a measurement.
{"formula": "Ga4SnSe7", "space_group": "Pc", "property": "relaxed structure and ground state", "method": {"name": "PBE0", "program": "dft", "in_general": "The crystal is relaxed with density functional theory in a plane-wave PAW code, using PBE0, a hybrid functional with a quarter of exact exchange, with spin. DFT starts from a learned potential's guess (PET-MAD or PET-OMat) where that lies near the starting structure, and from the starting structure too where the guess goes far. A few collinear magnetic orders are tried wherever a moment survives, and the relaxation keeps the starting symmetry unless such an order lowers it. All this is at 0 K, for perfectly ordered crystals, without zero-point energy, spin–orbit coupling, a Hubbard U or long-range dispersion forces. Here r²SCAN relaxes each crystal first and searches its magnetic orders. PBE0 then relaxes it again on a coarser k-mesh, and its energy is corrected to the usual mesh by the change that r²SCAN shows between the two. In HSE06, where we tested it, that leaves an error of about 2 meV per atom in an insulator, and up to 20 in a metal. Where both functionals give a crystal no moments and a gap of over 0.15 eV, and r²SCAN shows that the coarser mesh displaces its structure, that is corrected in the same way.", "caveats": ["Here k is in the reciprocal axes of the conventional cell. PBE0 is meant for wide gaps. In our tests, those that it put under 5 eV were 0.5 eV too wide on average, though ZnO's and AgCl's were a little too narrow."]}, "values": {"volume_Å3_per_atom": 27.38, "density_g_per_cm3": 4.8, "formation_energy_eV_per_atom": -0.686, "band_gap_eV": 3.17, "least_direct_gap_eV": 3.29, "magnetic_order": "none"}, "structure": {"cell": {"a": 7.659, "b": 6.769, "c": 13.198, "beta": 106.16}, "sites": [["Ga", "2a", 0, 0.0564, 0], ["Ga", "2a", 0.2459, 0.4266, 0.5048], ["Ga", "2a", 0.3658, 0.2452, 0.2388], ["Ga", "2a", 0.4995, 0.0683, 0.0013], ["Sn", "2a", 0.8399, 0.3542, 0.1899], ["Se", "2a", 0.0881, 0.0558, 0.1915], ["Se", "2a", 0.2118, 0.2411, 0.9247], ["Se", "2a", 0.369, 0.4205, 0.6899], ["Se", "2a", 0.4785, 0.2672, 0.4335], ["Se", "2a", 0.5999, 0.0493, 0.1927], ["Se", "2a", 0.7302, 0.2595, 0.9563], ["Se", "2a", 0.9556, 0.2739, 0.4334]], "relaxed_in": "PBE0", "starting_structure": "a measured one from the Crystallography Open Database", "before_relaxation": {"space_group": "Pc", "cell": {"a": 7.577, "b": 6.666, "c": 13.023, "beta": 106.68}, "sites": [["Ga", "2a", 0, 0.0616, 0], ["Ga", "2a", 0.2491, 0.4235, 0.5075], ["Ga", "2a", 0.3723, 0.2482, 0.2421], ["Ga", "2a", 0.5039, 0.0732, 0.0023], ["Sn", "2a", 0.8464, 0.3718, 0.1912], ["Se", "2a", 0.09, 0.0601, 0.1941], ["Se", "2a", 0.2121, 0.2449, 0.9241], ["Se", "2a", 0.3688, 0.412, 0.6948], ["Se", "2a", 0.4854, 0.2689, 0.439], ["Se", "2a", 0.6092, 0.056, 0.1958], ["Se", "2a", 0.7288, 0.2666, 0.9505], ["Se", "2a", 0.9546, 0.2755, 0.4351]]}}, "measured": ["Measured at an unlisted temperature: a = 7.577 Å, b = 6.666 Å, c = 13.023 Å and β = 106.68° (Luo et al., Chemistry of Materials, 2014; COD 4001921). The relaxed volume is 4.3% larger. In the measured cell, the relaxed fractional coordinates put every atom within 0.13 Å of its measured place."], "notes_on_the_results": {"notes": ["Relaxed Ga₄SnSe₇: space group Pc, 24 atoms in the primitive cell, 27.38 Å³ per atom, 4.80 g/cm³", "Neighbours: Ga1, Ga2, Ga3 and Ga4 have 4 Se at 2.36 to 2.48 Å [GaSe₄ tetrahedron, angles 101 to 121°]. Sn has 4 Se (2 at 2.77, 1 at 3.03 and 1 at 3.13 Å) [SnSe₄, all to one side, with angles of 81, 82, 85 and 158°]. Se1, Se5 and Se6 have 2 Ga at 2.39 to 2.44 Å (101 to 106° apart) and 1 Sn at 2.77 to 3.03 Å. Se2 and Se4 have 3 Ga at 2.43 to 2.48 Å. Se3 has 2 Ga at 2.36 Å (104° apart). Se7 has 2 Ga at 2.39 Å (104° apart) and 1 Sn at 3.13 Å. The shortest Ga–Sn distance is 3.62 Å and Ga–Ga 3.71 Å.", "Formation energy: −0.686 eV per atom, from α-Ga (space group Cmce), grey Sn (space group Fd-3m) and trigonal Se (space group P3_121).", "Magnetism: no moments.", "r²SCAN had relaxed the crystal to 27.14 Å³ per atom.", "Band gap (PBE0): 3.17 eV, indirect, from a point near k = (0.39, 0, −0.19) to Γ. The least direct gap is 3.29 eV, at Γ. On this structure r²SCAN's gap is 2.06 eV, and its least direct gap is 2.14 eV. Here k is in the reciprocal axes of the conventional cell. PBE0 is meant for wide gaps. In our tests, those that it put under 5 eV were 0.5 eV too wide on average, though ZnO's and AgCl's were a little too narrow."]}, "run_times": {"this_calculation": ["The learned potential PET-MAD, first guess at the structure, which DFT may not use (24 atoms): 11 s on 4 vCPUs (AMD EPYC).", "r²SCAN single point, 3 runs (24 atoms): from 22 s (18 k-points, spin-polarised) to 27 s (72 k-points) on 16 vCPUs (AMD EPYC), summing to 73 s.", "r²SCAN single point (24 atoms, 12 k-points): 16 s on 4 vCPUs (AMD EPYC).", "r²SCAN relaxation (24 atoms, 18 k-points, 9 steps): 28 s on 16 vCPUs (AMD EPYC).", "PBE0 relaxation (24 atoms, 12 k-points, 7 steps): 92 s on 32 vCPUs (AMD EPYC).", "r²SCAN single point with band energies, 3 runs (24 atoms, 18 k-points): from 23 s (bands at 11 k-points) to 41 s (bands at 69 k-points) on 16 vCPUs, summing to 98 s.", "PBE0 single point with band energies (24 atoms, 18 k-points, bands at 3 k-points): 3.7 min on 32 vCPUs (Intel Xeon).", "Together these used 3.7 vCPU-hours."]}}